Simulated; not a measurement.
{"formula": "RhTi6S12", "space_group": "C2/m", "property": "electric field gradients and quadrupole couplings", "method": {"name": "r²SCAN", "program": "dft", "known_error": "In our tests on 74 crystals, 83 quadrupole couplings of various elements lay typically 10% from the measured ones, and within 25% four times in five, though small ones can be far off."}, "notes": ["The gradients are for atoms at rest. Vzz is the tensor's principal value of largest size. A coupling is the size of eQVzz/h, for the isotope's tabulated quadrupole moment Q (Stone, IAEA, INDC(NDS)-0833, 2021). A site's number counts its element's sites in the structure's order."], "caution": "Some of these results are doubtful; see the notes after them.", "values": {"sites": {"Rh": {"Vzz_1e21_V_per_m2": -1.6, "asymmetry": 0.13}, "Ti1": {"Vzz_1e21_V_per_m2": -2.01, "asymmetry": 0.04, "Vzz_axis": "at 54° to its shortest bond (to S)", "isotope": "49Ti", "quadrupole_coupling_size_MHz": 12.0, "highest_NQR_line_MHz": 2.58}, "Ti2": {"Vzz_1e21_V_per_m2": -1.53, "asymmetry": 0.36, "Vzz_axis": "at 54° to its shortest bond (to S)", "isotope": "49Ti", "quadrupole_coupling_size_MHz": 9.12, "highest_NQR_line_MHz": 1.93}, "S1": {"Vzz_1e21_V_per_m2": 5.88, "asymmetry": 0.01, "isotope": "33S", "quadrupole_coupling_size_MHz": 9.87, "highest_NQR_line_MHz": 4.94}, "S2": {"Vzz_1e21_V_per_m2": -1.05, "asymmetry": 0.05, "isotope": "33S", "quadrupole_coupling_size_MHz": 1.76, "highest_NQR_line_MHz": 0.881}, "S3": {"Vzz_1e21_V_per_m2": -1.23, "asymmetry": 0.58, "isotope": "33S", "quadrupole_coupling_size_MHz": 2.06, "highest_NQR_line_MHz": 1.08}, "S4": {"Vzz_1e21_V_per_m2": 6.71, "asymmetry": 0.1, "isotope": "33S", "quadrupole_coupling_size_MHz": 11.3, "highest_NQR_line_MHz": 5.64}}}, "structure": {"cell": {"a": 12.867, "b": 10.227, "c": 5.914, "beta": 117.04}, "sites": [["Rh", "2a", 0, 0, 0], ["Ti", "4i", 0.2595, 0, 0.2605], ["Ti", "8j", 0.2498, 0.1666, 0.7454], ["S", "4i", 0.1248, 0, 0.4546], ["S", "4i", 0.3733, 0, 0.0337], ["S", "8j", 0.1245, 0.3316, 0.4573], ["S", "8j", 0.1275, 0.1652, 0.9639]], "relaxed_in": "r²SCAN", "starting_structure": "a guess, made by putting other elements into another crystal's structure, and relaxing or resizing it with learned potentials"}, "ground_state": {"method": "r²SCAN", "program": "dft", "energy_above_hull_meV_per_atom": 1, "magnetic_order": "none"}, "notes_on_the_results": {"notes": ["At Rh, S1, S2, S3 and S4, a coarser mesh of k-points may change the gradient by up to a quarter, or by 0.04 × 10²¹ V/m² where it is small."]}, "run_times": {"this_property": ["r²SCAN single point with electric field gradients, 2 runs (19 atoms): 15 s (288 k-points) and 31 s (600 k-points) on 16 vCPUs (AMD EPYC)."]}}